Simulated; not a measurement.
{"formula": "KTlMnCl4", "space_group": "P2_1/m", "property": "electric field gradients and quadrupole couplings", "method": {"name": "r²SCAN+U+rVV10 (U = 1.7 eV on Mn)", "program": "dft", "known_error": "In our tests on 74 crystals, none a known magnet or with a U, 83 quadrupole couplings lay typically 10% from the measured ones, but small ones can be far off, and in four salts with nearly degenerate d orbitals Fe's Mössbauer splittings were mostly 1.6 to 3 times too large."}, "notes": ["The gradients are for atoms at rest. Vzz is the tensor's principal value of largest size. A coupling is the size of eQVzz/h, for the isotope's tabulated quadrupole moment Q (Stone, IAEA, INDC(NDS)-0833, 2021). A site's number counts its element's sites in the structure's order.", "Spin–orbit coupling is left out, which can move the gradients at and beside Tl. In our tests it moved some heavy elements' by next to nothing, and Bi's in Bi₂Se₃ by over half.", "We haven't compared a gradient at Tl with measurement, so the known error doesn't cover it.", "The gradients are those of the magnetic state, whose order, uneven filling of the orbitals or slight distortion can give a site a gradient or an asymmetry that the structure's symmetry forbids. Where it makes a site's atoms differ, the largest is given. An NQR line leaves out the hyperfine field of that order, which would split it.", "The remaining notes are on the crystal's structure and ground state.", "In our tests on five chlorides and bromides, the gap in r²SCAN with a U was up to 1.5 eV too narrow.", "With spin–orbit coupling a gap in r²SCAN+U+rVV10 is usually too narrow, so it needn't be nearer the real one than the gap without.", "r²SCAN+U+rVV10 can choose the wrong magnetic order, or give one to a crystal that really has none."], "values": {"sites": {"K": {"Vzz_1e21_V_per_m2": -1.02, "asymmetry": 0.76, "isotope": "39K", "quadrupole_coupling_size_MHz": 1.48, "highest_NQR_line_MHz": 0.811}, "Tl": {"Vzz_1e21_V_per_m2": -3.83, "asymmetry": 0.79}, "Mn": {"Vzz_1e21_V_per_m2": 1.56, "asymmetry": 0.7, "isotope": "55Mn", "quadrupole_coupling_size_MHz": 12.4, "highest_NQR_line_MHz": 3.45}, "Cl1": {"Vzz_1e21_V_per_m2": 7.39, "asymmetry": 0.27, "Vzz_axis": "towards a neighbouring Mn", "isotope": "35Cl", "quadrupole_coupling_size_MHz": 14.6, "highest_NQR_line_MHz": 7.39}, "Cl2": {"Vzz_1e21_V_per_m2": 7.38, "asymmetry": 0.06, "Vzz_axis": "towards a neighbouring Mn", "isotope": "35Cl", "quadrupole_coupling_size_MHz": 14.6, "highest_NQR_line_MHz": 7.29}, "Cl3": {"Vzz_1e21_V_per_m2": 4.11, "asymmetry": 0.17, "Vzz_axis": "towards a neighbouring Mn", "isotope": "35Cl", "quadrupole_coupling_size_MHz": 8.11, "highest_NQR_line_MHz": 4.08}}}, "structure": {"cell": {"a": 7.142, "b": 6.953, "c": 8.633, "beta": 108.6}, "sites": [["K", "2e", 0.2216, 0.25, 0.0572], ["Tl", "2e", 0.2672, 0.25, 0.5656], ["Mn", "2e", 0.7739, 0.25, 0.2013], ["Cl", "2e", 0.5827, 0.25, 0.3772], ["Cl", "2e", 0.5838, 0.25, 0.9225], ["Cl", "4f", -0.0026, 0.4937, 0.7452]], "relaxed_in": "r²SCAN+U+rVV10 (U = 1.7 eV on Mn)", "starting_structure": "a calculated one from the Alexandria database"}, "ground_state": {"method": "r²SCAN+U+rVV10", "program": "dft", "energy_above_hull_meV_per_atom": 59, "magnetic_order": "antiferromagnetic"}, "notes_on_the_results": {"notes": ["By Löwdin's projections, Cl1's p orbital along the axis of Vzz holds 1.79 electrons, and the two across it 1.91 each on average; Cl2's p orbital along the axis of Vzz holds 1.79 electrons, and the two across it 1.93 each on average; Cl3's p orbital along the axis of Vzz holds 1.84 electrons, and the two across it 1.89 each on average. These counts move charge from anions to cations, so they compare only between sites with like neighbours, and to about 0.03 electron. In our tests an imbalance of under 0.2 electron followed the gradient poorly."]}, "run_times": {"this_property": ["r²SCAN+U+rVV10 single point with electric field gradients (28 atoms, 48 k-points, spin-polarised): 84 s on 16 vCPUs (Intel Xeon).", "r²SCAN+U+rVV10 single point (28 atoms, 48 k-points, spin-polarised): 2.2 min on 16 vCPUs (Intel Xeon).", "Together these used 57 vCPU-minutes."]}}